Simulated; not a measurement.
{"formula": "Ba2NdSbO6", "space_group": "R-3", "property": "point defect", "of": {"defect": "Ba vacancy"}, "method": {"name": "r²SCAN supercell at one k-point, searched from several starting structures in PBEsol, corrected for its size, and set against HSE06's band edges", "program": "VASP 6.6.1, with our DFT code for the band edges and the permittivity, and pydefect 0.10.1 for the correction", "known_error": "This sort of defect wasn't checked systematically, but donors' levels deeper than 0.1 eV were 0.4 eV from measured ones on average, and anion vacancies' 0.6 eV, and localised holes were up to 0.8 eV too deep; formation energies were 0.5 eV off for Schottky and Frenkel pairs, nearly all in halides, and a like calculation of neutral oxygen vacancies was 0.8 eV off."}, "notes": ["Charges from +2 to −2 were calculated, in a supercell of 60 atoms whose images lie 10.5 Å apart. There, at one mean-value k-point, away from Γ, VASP relaxed 37 defect structures with PBEsol, and then, with r²SCAN, the best at each charge that the defect held. A relaxation stops, often at its first step in the second functional, once it is predicted to gain under 4 meV more in the first or 8 meV in the second, and that gain is counted. One that runs out of steps may have up to 50 meV left. The size correction (after Kumagai and Oba) uses a static permittivity of 21 to 26 by axis.", "The remaining notes are on the crystal's structure and ground state.", "Nd is calculated as trivalent, with its 4f electrons held in the core, so their moment and levels are left out. Its PAW file is pslibrary's, regenerated with an added f projector that was set by agreement with VASP.", "The gap in r²SCAN is usually too narrow, but the 4f levels that are left out, above all Pr's and Tb's, can really lie inside a wide gap, and make the real one narrower still.", "The ground state's values with spin–orbit coupling are our DFT code's without it, plus the changes that VASP finds in r²SCAN, since our DFT code can't add it with our PAW files that hold 4f electrons in the core."], "caution": "Some of these results are doubtful; see the notes after them.", "structure": {"cell": {"a": 6.087, "c": 14.798}, "sites": [["Ba", "6c", 0, 0, 0.251], ["Nd", "3a", 0, 0, 0], ["Sb", "3b", 0, 0, 0.5], ["O", "18f", 0.0273, 0.4727, 0.2443]], "relaxed_in": "r²SCAN", "starting_structure": "a calculated one from the Materials Project"}, "values": {"host_band_gap_eV": 5.73, "stable_charges": null, "transition_levels": [{"charges": "+1/0", "above_valence_band_eV": null, "below_conduction_band_eV": null}, {"charges": "0/-1", "above_valence_band_eV": null, "below_conduction_band_eV": null}, {"charges": "-1/-2", "above_valence_band_eV": 1.05, "below_conduction_band_eV": 4.67, "kind": "hole localised at the defect"}], "formation_energy_with_fermi_level_at_valence_band_top_eV": {"+2": 3.48, "+1": 3.16, "0": null, "-1": 4.59, "-2": 5.64}, "formation_energy_with_fermi_level_in_mid_gap_eV": -0.08, "growth_for_these_energies": {"favours_the_defect": "most", "chemical_potentials_from_elements_at_0_K_eV": {"Ba": -5.47}, "in_equilibrium_with": ["O₂ gas at 1000 K and 1 bar", "solid BaSb₂O₆ from the Materials Project", "solid Nd₃SbO₇ from the Materials Project"]}, "opposite_growth": {"chemical_potentials_from_elements_at_0_K_eV": {"Ba": -2.26}, "in_equilibrium_with": ["solid BaO from the Materials Project", "solid BaNd₂O₄ from the Materials Project", "solid Ba₃Sb₄O from the Materials Project"], "adds_to_formation_energy_eV": 3.21}, "unpaired_electrons": {"+1": 1, "0": 0, "-1": 1, "-2": 0}}, "ground_state": {"method": "r²SCAN", "program": "our DFT code", "energy_above_hull_meV_per_atom": 0, "magnetic_order_without_4f_moments": "none"}, "notes_on_the_results": {"notes": ["Aligned by the mean electrostatic potential, HSE06's valence-band top lies 0.78 eV below r²SCAN's, and its conduction-band bottom 0.20 eV above r²SCAN's, whose gap is 4.75 eV with the supercell's settings. These values leave out spin–orbit coupling, which hardly changes the ground state's gap. The 4f electrons of Nd are held in the core, so any band edge, level or trapping that they would bring is left out. Unless it is said below, a deep level stays put while those edges move, so its depth changes by that edge's shift.", "The charges' crossing (+1/−2) lies 0.83 eV above the valence-band top. At the level (−1/−2) the hole is localised on a pair of O that were 2.77 Å apart. Its energy is taken from the orbital that it empties, in the distorted cell with that orbital filled, since r²SCAN would spread it out, and moves with the valence-band top from r²SCAN to HSE06.", "At a charge of −2, its 12 nearest O (at first 2.80 to 3.30 Å away) move about 0.15 Å outwards. At a charge of +1, with one unpaired electron and 87% of the atoms' spin on two O, one O atom nearby moves 1.9 Å, and then has 1 O at 1.36 Å. At a charge of −1 the defect has the localised hole. It is shared by two O, which close from 2.77 to 2.38 Å and hold 46% and 41% of its orbital.", "At a charge of +2 it or the atoms near it can rearrange, but the best such structure that was found misses being stable by 0.31 eV where it comes nearest: one O atom nearby moves 1.9 Å, and then has 1 O at 1.51 Å, and 4 atoms have between them formed 2 O–O bonds of 1.51 to 1.53 Å.", "The following capture's numbers are only for information, and aren't settled, since the energy of one of its two charges isn't. At a charge of +1 the defect can capture an electron from the conduction-band bottom, which frees 4.55 eV. The atoms then move, by 3.6 amu^½ Å in mass-weighted distance, and give 1.30 eV to phonons, so the emission peaks at 3.25 eV. Of that relaxation, 0.39 eV is the correction for the cell's size, mostly for the ions' polarisation beyond it. The motion and its forces are only those within the cell. By the forces that set off that motion, the phonons' mean energy is 81 meV, and so the Huang–Rhys factor is 16. That makes the band 0.77 eV wide at half its height in the cold, and 0.80 eV at 300 K. The two states' parabolas cross 2.0 eV up, which is the classical barrier to capture without light. Any error in HSE06's gap passes into these energies. This capture is at the level (+1/0), 1.18 eV above the valence-band top and 4.55 eV below the conduction-band bottom. That isn't among the levels above, since the state at a charge of 0 misses being stable by 0.46 eV where it comes nearest. In that state, one O atom nearby moves 1.8 Å, and then has 1 O at 1.52 Å.", "At a charge of +2 and 0 at least one starting structure didn't settle, or rearranged the whole cell, and is left out. At a charge of 0 or above, the vacancy's holes can bond the anions around it in many ways. So further starting structures brought those anions together, or moved one towards the empty site. The most promising new structures, if any, were also relaxed in r²SCAN, and count where it finds them clearly lower. A still lower one isn't ruled out.", "The closed shell at a charge of 0 came out unstable beside a stable open one, from whose structure it wasn't started. So a lower form or spin of it may have been missed, and its energy and levels aren't settled. With the Fermi level at the valence-band top, Nd on Ba's site and a distant vacancy of Nd together cost 3.1 eV less, so there this vacancy may turn into such a pair. By this method a hole also traps itself in the perfect crystal, by 0.48 eV, so no more than the rest of its depth binds it to the defect.", "These numbers aren't settled, and are only for information. The charges that came out stable are +1, −1 and −2. With the Fermi level at the valence-band top, the formation energy came out at 4.34 eV at a charge of 0. Counted from the valence-band top, the runs put the level (+1/−1) at 0.71 eV.", "O₂ is taken as no richer than at 1000 K and 1 bar, and all else is at 0 K. With the Fermi level less than 2.90 eV below the conduction-band bottom its energy is below zero, so it would form until it had pushed the Fermi level back.", "Only the nearest neighbours are listed, so longer bonds may be left out. HSE06 often makes so wide a gap too narrow, by a few tenths of an eV or, in the widest, by over 2 eV, so levels may lie further from one edge or both than is given, and one just inside the true gap may be missed. The edges' error also passes into the formation energies of charged states, and of those with a shallow or localised carrier."]}, "run_times": {"this_property": ["Our DFT code, r²SCAN single point (10 atoms, 4×4×4 k-mesh): 4 s on 4 vCPUs (AMD EPYC).", "Our DFT code, HSE06 single point with band energies (10 atoms, 3×3×3 k-mesh, bands at 1 k-point): 17 s on 16 vCPUs (Intel Xeon).", "Our DFT code, r²SCAN single point with band energies (10 atoms, 5×5×5 k-mesh, bands at 4 k-points): 8 s on 4 vCPUs (Intel Xeon).", "Our DFT code, r²SCAN DFPT Γ-point phonons, permittivity and Born charges with their ground state (10 atoms, 4×4×4 k-mesh, 4×4×4 k-mesh for the field's response in a reduced basis, 8×8×8 k-mesh for the sum of the electric susceptibility): 2.8 min on 16 vCPUs (AMD EPYC).", "pydefect, finite-size charge corrections, 37 runs: 2 to 4 s each on 4 vCPUs (AMD EPYC), summing to 98 s.", "Its runs, timed or not, include those on the perfect crystal, and any on an element, but not those behind its hull of competing phases."]}}